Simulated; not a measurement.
{"formula": "RePOCl8", "space_group": "Pnma", "property": "magnetic ground state among collinear orders", "method": {"name": "r²SCAN+rVV10", "program": "dft", "known_error": "On insulators without a U in our tests, it told rightly whether a magnet has a net moment or is an antiferromagnet in 124 of 135, missed measured ordered moments by 0.4 μB on average, and gave an order to 9 of 22 that really have none. Its competing phases and elements may have used any of our builds. Put on one zero, their energies agreed within 0.13 meV per atom in nine of ten, but about one magnetic run in fifty ended in another state."}, "notes": ["The moments are spins alone, and a site's is that within a sphere whose radius is about 0.4 of its atom's shortest bond. That holds only a third to three quarters of a 4d or 5d ion's spin.", "A label such as Cl1 counts that element's sites, in the structure's order.", "The values with spin–orbit coupling rest on a further run, with no atom moved and the spins started along c. All the others leave it out.", "Without a U, the gap in r²SCAN+rVV10 of a compound with moments on an open d shell can be several times too narrow.", "The magnetic orders were compared without spin–orbit coupling, which is strong on Re, and can change which is lowest."], "caution": "Some of these results are doubtful; see the notes after them.", "values": {"magnetic_order": "ferromagnetic", "kind_of_order_is_decided_in_this_method": false, "net_moment_μB_per_formula_unit": 2.0, "magnetisation_T": 0.086, "site_moments_μB": {"Re": 1.04, "Cl1": 0.1, "Cl2": 0.03, "Cl3": 0.06}, "with_spin_orbit": {"sizes_of_spin_moments_μB": {"Re": 1.0}, "net_spin_moment_μB_per_formula_unit": 1.93}, "without_it_on_the_same_k_points": {"sizes_of_spin_moments_μB": {"Re": 1.04}, "net_spin_moment_μB_per_formula_unit": 2.0}, "list_of_orders": [{"order": "parallel spins", "energy_meV_per_magnetic_atom": 0}, {"order": "spins opposed in all of the Re–Re pairs at 6.38 Å and none at 6.66 Å", "energy_meV_per_magnetic_atom": 0.7}, {"order": "spins opposed in half of the Re–Re pairs at 6.38 Å and half at 6.66 Å", "energy_meV_per_magnetic_atom": 7.2}, {"order": "spins opposed in none of the Re–Re pairs at 6.38 Å and half at 6.66 Å", "energy_meV_per_magnetic_atom": 7.4}]}, "structure": {"cell": {"a": 16.212, "b": 7.802, "c": 8.577}, "sites": [["Re", "4c", 0.149, 0.25, 0.0846], ["P", "4c", 0.0749, 0.25, 0.713], ["O", "4c", 0.0706, 0.25, 0.8864], ["Cl", "4c", 0.0306, 0.25, 0.2357], ["Cl", "4c", 0.23, 0.25, 0.293], ["Cl", "4c", 0.2635, 0.25, 0.915], ["Cl", "4c", 0.4621, 0.25, 0.8701], ["Cl", "8d", 0.1317, 0.0482, 0.6264], ["Cl", "8d", 0.1392, 0.5382, 0.0536]], "relaxed_in": "r²SCAN+rVV10", "starting_structure": "a measured one from the Crystallography Open Database"}, "ground_state": {"method": "r²SCAN+rVV10", "program": "dft", "energy_above_hull_meV_per_atom": 0}, "notes_on_the_results": {"notes": ["By their coarse meshes of k-points, the list's energies can be several meV off.", "The magnetic order is undecided, since the lowest states are too close to rank with confidence. One of them has opposed spins and no net moment, and the values are for another.", "This is the lowest state found from eight collinear starts. The list's distances and energies, per Re, are from rougher runs with fewer k-points, on the structure relaxed from parallel spins. With the full k-points, and relaxed only where that promised a gain, the best other state lies 0.7 meV per Re higher. The list leaves out further states, from +8.4 up.", "The ground state's band edges weren't searched for again with spin–orbit coupling, so its gap with that may be too wide."]}}